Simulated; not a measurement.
{"formula": "C14H12BrN5O2", "space_group": "P-1", "property": "effective masses", "method": {"name": "r²SCAN+rVV10 without spin–orbit coupling or phonons, as the bare bands' conductivity masses, averaged over each edge's carriers at 300 K", "program": "The DFT code and BoltzTraP2 26.3.1"}, "notes": ["A carrier's mass is the harmonic mean over directions.", "The distance to the next band is the least at one k-point, among the states within 0.1 eV of the edge.", "A density-of-states mass gives the effective density of states at 300 K, and can lie under the conductivity mass where a band isn't parabolic.", "Values are capped at 50 mₑ. A heavier mass is only rough, and the interpolation's noise can make it far too light.", "Coordinates of k are in the reciprocal axes of the conventional cell.", "The remaining notes are on the crystal's structure and ground state.", "In a crystal of molecules, the gap in r²SCAN+rVV10 was typically 35 to 45% narrower than by G₀W₀ in our tests."], "values": {"electron_mass_mₑ": 7.2, "electron_masses_by_direction_mₑ": {"along [10−1]": 2.6, "at 5° from b": 34, "at 27° from [101]": "over 50"}, "electron_density_of_states_mass_mₑ": 11, "effective_density_of_conduction_states_at_300_K_per_cm3": 8.7e+20, "conduction_bottom_at": "zone-boundary point k = (0.5, 0, 0)", "distance_to_the_next_conduction_band_eV": 0.0, "hole_mass_mₑ": 12, "hole_masses_by_direction_mₑ": {"along b": 4.2, "at 11° from the normal to the bc plane": "over 50", "at 11° from the normal to the ab plane": "over 50"}, "hole_density_of_states_mass_mₑ": 9.4, "effective_density_of_valence_states_at_300_K_per_cm3": 7.3e+20, "valence_top_at": "zone-boundary point k = (0.5, 0, 0.5)", "distance_to_the_next_valence_band_eV": 0.14}, "structure": {"cell": {"a": 7.315, "b": 8.801, "c": 11.059, "alpha": 77.93, "beta": 87.82, "gamma": 81.77}, "sites": [["C", "2i", 0.0259, 0.3115, 0.3847], ["C", "2i", 0.0321, 0.806, 0.3952], ["C", "2i", 0.0388, 0.013, 0.2058], ["C", "2i", 0.0723, 0.7859, 0.5201], ["C", "2i", 0.1075, 0.2693, 0.6389], ["C", "2i", 0.1345, 0.9047, 0.2997], ["C", "2i", 0.1489, 0.2658, 0.7624], ["C", "2i", 0.2048, 0.8641, 0.5616], ["C", "2i", 0.2144, 0.363, 0.5488], ["C", "2i", 0.2697, 0.4785, 0.3314], ["C", "2i", 0.3157, 0.0871, 0.1126], ["C", "2i", 0.3274, 0.893, 0.2995], ["C", "2i", 0.4174, 0.9848, 0.2054], ["C", "2i", 0.4079, 0.3827, 0.2605], ["H", "2i", 0.0546, 0.1789, 0.0497], ["H", "2i", 0.11, 0.9626, 0.8002], ["H", "2i", 0.1711, 0.5557, 0.267], ["H", "2i", 0.3423, 0.5458, 0.3813], ["H", "2i", 0.3414, 0.352, 0.1844], ["H", "2i", 0.3506, 0.5863, 0.8422], ["H", "2i", 0.3763, 0.1612, 0.0357], ["H", "2i", 0.3797, 0.4859, 0.7256], ["H", "2i", 0.4071, 0.8101, 0.3714], ["H", "2i", 0.4341, 0.0218, 0.7972], ["H", "2i", 0.474, 0.2763, 0.3206], ["H", "2i", 0.4962, 0.5751, 0.143], ["O", "2i", 0.0081, 0.6645, 0.7261], ["O", "2i", 0.3405, 0.4288, 0.5775], ["N", "2i", 0.1312, 0.099, 0.1169], ["N", "2i", 0.1681, 0.3794, 0.4254], ["N", "2i", 0.1872, 0.2676, 0.8629], ["N", "2i", 0.3123, 0.9294, 0.5968], ["N", "2i", 0.4452, 0.5223, 0.7936], ["Br", "2i", 0.2837, 0.7337, 1]], "relaxed_in": "r²SCAN+rVV10", "starting_structure": "a measured one from the Crystallography Open Database"}, "ground_state": {"method": "r²SCAN+rVV10", "program": "dft", "energy_above_hull_meV_per_atom": 229, "magnetic_order": "none"}, "notes_on_the_results": {"notes": ["Electrons, whose edge lies at the zone-boundary point k = (0.5, 0, 0): 2.62 mₑ along [10−1], 34.2 at 5° from b and 150 at 27° from [101], with a harmonic mean of 7.18. Their density-of-states mass, with all bands and valleys, is 10.6 mₑ. At the edge's own wavevector, the next band lies 0.27 eV higher. Among the states within 0.1 eV of the edge, that vertical distance falls to zero.", "The valence band comes within 0.02 eV of its top at the zone-boundary point k = (0.5, 0, 0) too.", "Holes, whose edge lies at the zone-boundary point k = (0.5, 0, 0.5): 4.25 mₑ along b, 160 at 11° from the normal to the bc plane and 210 at 11° from the normal to the ab plane, with a harmonic mean of 12.2. Their band comes within 0.02 eV of that edge at the zone-boundary point k = (0.5, 0, 0), where the gap counts as direct. Their density-of-states mass, with all bands and valleys, is 9.43 mₑ. At the edge's own wavevector, the next band lies 0.35 eV lower. Among the states within 0.1 eV of the edge, that vertical distance falls to about 0.14 eV."], "on_the_method": {"known_error": "We have no test on crystals of molecules or on bands as narrow as its electrons' and holes', whose masses depend strongly on the functional, and whose real carriers often hop as small polarons."}}, "run_times": {"this_property": ["r²SCAN+rVV10 single point with band energies, 5 runs (68 atoms, 18 k-points): from 23 s (bands at 46 k-points) to 1.7 min (bands at 320 k-points) on 16 vCPUs (Intel Xeon), summing to 5.9 min.", "BoltzTraP2, band interpolation and Boltzmann transport (68 atoms, 8 bands, 521 irreducible k-points): 4 s on 4 vCPUs (AMD EPYC).", "Together these used 94 vCPU-minutes."]}}